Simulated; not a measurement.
{"formula": "CaSe", "space_group": "Fm-3m", "property": "the optical frequencies, with the atoms that move in each", "method": {"name": "lattice dynamics at Γ, starting from the crystal as relaxed in MS2", "program": "VASP 6.6.1", "run_in": "MS2", "as_run": ["VASP calculated the vibrations at Γ from displacements in MS2, for the relaxed crystal."], "in_general": "The harmonic frequencies at the zone centre of the primitive cell are calculated in the ground state's own method and magnetic order, for a metal or an insulator. They leave out the longitudinal shift, anharmonicity and the rest of the zone, so they can't show that a crystal is stable. Against 15 or more crystals' measurements, r²SCAN's and HSE06's highest frequency was typically 2 or 3% off, more if soft. Our DFT code gives the force constants, or VASP the forces on displaced atoms, from which our own scripts take them. The scripts impose the crystal's symmetry and the acoustic sum rule, and find the modes."}, "notes": ["VASP calculated the vibrations at Γ from displacements in MS2, for the relaxed crystal."], "structure": {"cell": {"a": 5.928}, "sites": [["Ca", "4a", 0, 0, 0], ["Se", "4b", 0.5, 0.5, 0.5]], "relaxed_in": "MS2", "starting_structure": "a measured one from the Crystallography Open Database"}, "values": {"lowest_optical_vibration_at_Γ_in_cm⁻¹": 181, "highest_vibration_at_Γ_without_the_longitudinal_shift_in_cm⁻¹": 181}, "notes_on_the_results": {"notes": ["Optical vibrations at Γ in cm⁻¹: 181 (×3). Its kinetic energy is 66% Ca and 34% Se. In a polar crystal these are the transverse frequencies.", "Each element's frequency in cm⁻¹, if one of its atoms moved in every primitive cell, all in step, with the other atoms held, as a root mean square over sites and directions: Ca 147 and Se 105. The root mean square of all the frequencies at Γ, with the three acoustic ones as zero, is 128 cm⁻¹."]}, "run_times": {"this_calculation": ["VASP, MS2 forces in one displaced cell for Γ phonons, 2 runs (2 atoms, 6×6×6 k-mesh): 21 to 23 s each on 16 vCPUs."]}}